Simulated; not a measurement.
{"formula": "CrF2", "space_group": "P2_1/c", "property": "relaxed structure and ground state", "method": {"name": "HSEsol", "program": "dft", "in_general": "The crystal is relaxed with density functional theory in a plane-wave PAW code, using HSEsol, a hybrid of PBEsol with a quarter of exact exchange at short range, with spin. DFT starts from a learned potential's guess (PET-MAD or PET-OMat) where that lies near the starting structure, and from the starting structure too where the guess goes far. A few collinear magnetic orders are tried wherever a moment survives, and the relaxation keeps the starting symmetry unless such an order lowers it. All this is at 0 K, for perfectly ordered crystals, without zero-point energy, spin–orbit coupling, a Hubbard U or long-range dispersion forces. Here r²SCAN relaxes each crystal first and searches its magnetic orders. HSEsol then relaxes it again on a coarser k-mesh, and its energy is corrected to the usual mesh by the change that r²SCAN shows between the two. In HSE06, where we tested it, that leaves an error of about 2 meV per atom in an insulator, and up to 20 in a metal. Where both functionals give a crystal no moments and a gap of over 0.15 eV, and r²SCAN shows that the coarser mesh displaces its structure, that is corrected in the same way.", "caveats": ["HSEsol keeps HSE06's screening length, which HSE06's authors chose partly by its agreement with 13 solids' measured band gaps, and this crystal may have been among them."]}, "values": {"volume_Å3_per_atom": 12.8, "density_g_per_cm3": 3.89, "formation_energy_eV_per_atom": -2.782, "band_gap_eV": 3.82, "least_direct_gap_eV": 3.86, "magnetic_order": "antiferromagnetic", "net_spin_moment_μB_per_formula_unit": 0.0, "largest_atomic_spin_moment_μB": 3.09}, "structure": {"cell": {"a": 3.54, "b": 4.654, "c": 5.481, "beta": 121.73}, "sites": [["Cr", "2a", 0, 0, 0], ["F", "4e", 0.2442, 0.2011, 0.7965]], "relaxed_in": "HSEsol", "starting_structure": "a measured one from the Crystallography Open Database", "before_relaxation": {"space_group": "P2_1/c", "cell": {"a": 3.505, "b": 4.718, "c": 5.561, "beta": 122.27}, "sites": [["Cr", "2a", 0, 0, 0], ["F", "4e", 0.253, 0.203, 0.797]]}}, "measured": ["Measured at an unlisted temperature: a = 3.505 Å, b = 4.718 Å, c = 5.561 Å and β = 122.27° (Wyckoff, Crystal Structures, volume 1, 1963; COD 9009095). The relaxed volume is 1.2% smaller. In the measured cell, the relaxed fractional coordinates put every atom within 0.04 Å of its measured place."], "notes_on_the_results": {"notes": ["Relaxed CrF₂: space group P2_1/c, 6 atoms in the primitive cell, 12.80 Å³ per atom, 3.89 g/cm³", "Neighbours: Cr has 6 F (2 at 1.96, 2 at 1.97 and 2 at 2.48 Å) [CrF₆ octahedron, uneven bonds, angles 75 to 105°]. F has 3 Cr (1 at 1.96, 1 at 1.97 and 1 at 2.48 Å, the nearest two 132° apart). The shortest Cr–Cr distance is 3.54 Å.", "The strongest bonds, judged by their lengths, form a three-dimensional network, which would be layers without the Cr–F bonds of 2.48 Å or more.", "Formation energy: −2.782 eV per atom, from antiferromagnetic bcc Cr (space group Im-3m) and F₂ molecules.", "Magnetism: antiferromagnetic, with no net moment. Spins are parallel out to 3.54 Å, and opposed in half of the Cr–Cr pairs at 3.60 Å and in half at 3.91 Å. The spins form alternating (011) layers, 3.3 Å apart. The moments within atomic spheres, whose radii are about 0.4 of each atom's shortest bond and so grow with it, are Cr ±3.09, F ±0.02 μB. r²SCAN searched the magnetic orders from 11 collinear starts, and its best with opposed spins was then relaxed in HSEsol, as were parallel spins. In HSEsol it lies 4.8 meV per Cr below them. In r²SCAN itself, the best order with opposed spins lies 1.4 meV per Cr above parallel spins.", "r²SCAN had relaxed the crystal to 13.03 Å³ per atom.", "Band gap (HSEsol): 3.82 eV, indirect. The least direct gap is 3.86 eV. That is in the zone of the magnetic cell, which is twice as large as the crystal's primitive cell and folds its bands. On this structure r²SCAN's gap is 1.66 eV, and its least direct gap is 1.77 eV."]}, "run_times": {"this_calculation": ["r²SCAN single point, 20 runs (spin-polarised): from 5 s (6 atoms, 90 k-points, light settings) to 23 s (12 atoms, 48 k-points, light settings) on 4 vCPUs, summing to 3.3 min.", "r²SCAN single point, 2 runs (spin-polarised): 7 s (24 atoms, 24 k-points, light settings) and 9 s (12 atoms, 256 k-points) on 16 vCPUs.", "r²SCAN relaxation (6 atoms, 112 k-points, spin-polarised, 9 steps): 16 s on 4 vCPUs (AMD EPYC).", "r²SCAN relaxation, 4 runs (spin-polarised): from 4 s (6 atoms, 480 k-points, 2 steps) to 17 s (24 atoms, 128 k-points, 5 steps) on 16 vCPUs (AMD EPYC), summing to 42 s.", "HSEsol single point, 4 runs (spin-polarised): from 21 s (6 atoms, 72 k-points) to 88 s (12 atoms, 36 k-points) on 16 vCPUs, summing to 3.4 min.", "PBEsol+U single point, 4 runs (spin-polarised): from 4 s (6 atoms, 36 k-points) to 5 s (12 atoms, 16 k-points) on 4 vCPUs (AMD EPYC), summing to 19 s.", "PBEsol+U search for the lowest filling of the orbitals, 2 runs (spin-polarised, light settings): 6 s (12 atoms, 16 k-points) and 10 s (6 atoms, 36 k-points) on 4 vCPUs (AMD EPYC).", "HSEsol relaxation, 2 runs (spin-polarised, 8 steps): 3.2 min (6 atoms, 72 k-points) and 21 min (12 atoms, 36 k-points) on 16 vCPUs.", "r²SCAN single point with band energies, 3 runs (12 atoms, 256 k-points, spin-polarised): from 7 s (bands at 45 k-points) to 13 s (bands at 215 k-points) on 16 vCPUs (AMD EPYC), summing to 28 s.", "HSEsol single point with band energies (12 atoms, 54 k-points, bands at 4 k-points, spin-polarised): 2.1 min on 16 vCPUs (AMD EPYC).", "Together these used 8.6 vCPU-hours."]}}